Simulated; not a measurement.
{"formula": "PtGeSeS2", "space_group": "C2/m", "property": "dielectric response", "method": {"name": "r²SCAN perturbation theory for the field, and r²SCAN+rVV10 finite displacements for the vibrations, at 0 K", "program": "dft", "known_error": "In our tests against measurements, in r²SCAN, electronic permittivities over 5, in transition metals' compounds, were typically 16% too high (12 crystals), and static ones under 20 in those compounds were 13% off (10, mostly measured at room temperature)."}, "notes": ["In our tests on crystals that have gaps under 1.5 eV and no Pb or Bi, the electronic permittivity was up to 40% off.", "The indices and the reflectance, at normal incidence, hold well below the gap and above the vibrations, and the polarisability is by Clausius and Mossotti's relation. A single permittivity is a mean over directions, and the single index and the reflectance follow from the mean electronic permittivity. The principal indices are listed lowest first, and the birefringence is their spread.", "Tensors have x along a and y in the plane of a and b, and a Born tensor is that of the atom at its site's listed position, with a row for each direction of the field. An element's sites are numbered in the structure's order.", "The listed frequencies are harmonic, at Γ and transverse, with each degenerate set given once. Stability away from Γ wasn't calculated.", "The values leave out spin–orbit coupling.", "The remaining notes are on the crystal's structure and ground state.", "The gap in r²SCAN+rVV10 is typically 20 to 30% too narrow, by our tests."], "caution": "Some of these results are doubtful; see the notes after them.", "values": {"static_permittivity": 8.34, "electronic_permittivity": 7.35, "ionic_permittivity": 0.99, "refractive_index": 2.71, "principal_refractive_indices": [2.472, 2.588, 3.039], "birefringence": 0.567, "reflectance_below_the_gap": 0.212, "electronic_polarisability_Å3_per_formula_unit": 18.3, "static_permittivity_tensor": [[6.76, 0, -0.02], [0, 10.9, 0], [-0.02, 0, 7.3]], "electronic_permittivity_tensor": [[6.11, 0, 0.02], [0, 9.23, 0], [0.02, 0, 6.7]], "born_charges_e": [{"site": "Pt", "mean": 0.28, "tensor": [[-0.45, 0, 0.05], [0, 1.28, 0], [0.07, 0, 0]]}, {"site": "Ge", "mean": 2.45, "tensor": [[1.85, 0, -0.03], [0, 3.1, 0], [0.04, 0, 2.41]]}, {"site": "Se", "mean": -0.4, "tensor": [[-0.24, 0, -0.01], [0, -0.6, 0], [-0.26, 0, -0.36]]}, {"site": "S1", "mean": -1.64, "tensor": [[-0.63, 0, -0.07], [0, -2.93, 0], [-0.11, 0, -1.37]]}, {"site": "S2", "mean": -0.69, "tensor": [[-0.54, 0, 0.06], [0, -0.85, 0], [0.26, 0, -0.68]]}], "infrared_active_frequencies_cm-1": [90, 102, 121, 136, 217, 219, 237, 305, 329, 353, 388, 407], "permittivity_that_each_adds": [0.01, 0.01, 0.04, 0.15, 0.01, 0.02, 0.01, 0.04, 0.28, 0.26, 0.09, 0.07], "other_optical_frequencies_cm-1": [39, 42, 45, 55, 87, 129, 143, 220, 220, 256, 297, 330, 354, 383, 412], "highest_polar_longitudinal_frequency_cm-1": 415}, "structure": {"cell": {"a": 14.471, "b": 3.525, "c": 9.417, "beta": 109.75}, "sites": [["Pt", "4i", 0.1224, 0, 0.4894], ["Ge", "4i", 0.4201, 0, 0.1913], ["Se", "4i", 0.4051, 0, 0.6986], ["S", "4i", 0.1271, 0, 0.9644], ["S", "4i", 0.3278, 0, 0.3407]], "relaxed_in": "r²SCAN+rVV10", "starting_structure": "a calculated one from the Open Quantum Materials Database"}, "ground_state": {"method": "r²SCAN+rVV10", "program": "dft", "energy_above_hull_meV_per_atom": 78, "magnetic_order": "none"}, "notes_on_the_results": {"notes": ["The least direct gap is only 1.14 eV in r²SCAN+rVV10, whose gaps are usually too narrow, so the electronic permittivity and the figures that grow with it may be too large. In our tests r²SCAN's ε∞ was 7% above measurement in GaAs, but 29% in Cu₂O, whose band edge has d states.", "Of the 0.99 that the ions add to the mean permittivity, 0.28 comes from the vibration at 329 cm⁻¹ (kinetic energy 80% S and 11% Pt), 0.26 from that at 353 cm⁻¹ (77% S and 19% Ge) and 0.15 from that at 136 cm⁻¹ (45% S, 27% Ge, 16% Pt and 12% Se). The polar vibrations' mean frequency, weighted by what each adds and taken over inverse squares, is 233 cm⁻¹. That leaves out those under 121 cm⁻¹, which together add only 0.03.", "The lowest optical vibration's kinetic energy is 41% Pt, 23% Se, 18% Ge and 18% S, and the highest one's 66% S and 33% Ge.", "The structure's symmetry forbids piezoelectricity."]}, "run_times": {"this_property": ["r²SCAN+rVV10 finite-difference Γ-point phonons with their ground state (10 atoms, 108 k-points): 53 s on 16 vCPUs (AMD EPYC).", "r²SCAN DFPT permittivity and Born charges with their ground state (10 atoms, 108 k-points, further k-points of its own for the field's response): 38 s on 16 vCPUs (AMD EPYC).", "Together these used 24 vCPU-minutes."]}}